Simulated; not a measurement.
{"formula": "BaPdIn", "space_group": "P2_13", "property": "electric field gradients and quadrupole couplings", "method": {"name": "r²SCAN", "program": "our DFT code", "known_error": "In our tests on 74 crystals, 83 quadrupole couplings of various elements lay typically 10% from the measured ones, and within 25% four times in five, though small ones can be far off."}, "notes": ["The gradients are for atoms at rest. Vzz is the tensor's principal value of largest size. A coupling is the size of eQVzz/h, for the isotope's tabulated quadrupole moment Q (Stone, IAEA, INDC(NDS)-0833, 2021).", "Spin–orbit coupling is left out, which can move the gradients at and beside In. In our tests it moved some heavy elements' by next to nothing, and Bi's in Bi₂Se₃ by over half.", "The gradient at Pd is what is left of large parts that cancel. In our repeats of gradients over 0.3 × 10²¹ V/m² that passed our other checks, our DFT code's and VASP's sizes differed by over a quarter at 3 of 36 sites of Pd and 12 of 55 of Pt."], "caution": "Some of these results are doubtful; see the notes after them.", "values": {"sites": {"Ba": {"Vzz_1e21_V_per_m2": 0.26, "asymmetry": 0.0, "isotope": "137Ba", "quadrupole_coupling_size_MHz": 1.47, "highest_NQR_line_MHz": 0.737}, "Pd": {"Vzz_1e21_V_per_m2": 9.61, "asymmetry": 0.0, "isotope": "105Pd", "quadrupole_coupling_size_MHz": 153, "highest_NQR_line_MHz": 46.0}, "In": {"Vzz_1e21_V_per_m2": 16.2, "asymmetry": 0.0, "Vzz_axis": "along ⟨111⟩", "isotope": "115In", "quadrupole_coupling_size_MHz": 303, "highest_NQR_line_MHz": 50.5}}}, "structure": {"cell": {"a": 7.226}, "sites": [["Ba", "4a", 0.0808, 0.0808, 0.0808], ["Pd", "4a", 0.8219, 0.8219, 0.8219], ["In", "4a", 0.407, 0.407, 0.407]], "relaxed_in": "r²SCAN", "starting_structure": "a calculated one from the Alexandria database"}, "ground_state": {"method": "r²SCAN", "program": "our DFT code", "energy_above_hull_meV_per_atom": 21, "magnetic_order": "none"}, "notes_on_the_results": {"notes": ["Among the atoms of In, Vzz lies along 4 different directions.", "By Löwdin's projections, In's p orbital along the axis of Vzz holds 0.63 electrons, and the two across it 0.74 each on average. These counts move charge from anions to cations, so they compare only between sites with like neighbours, and to about 0.03 electron. In our tests an imbalance of under 0.2 electron followed the gradient poorly.", "At Ba and Pd, a coarser mesh of k-points may change the gradient by up to a quarter, or by 0.04 × 10²¹ V/m² where it is small.", "The remaining notes are on the crystal's structure and ground state.", "The crystal lies 21 meV per atom above another structure of this formula, one from Alexandria in space group C2/m."]}, "run_times": {"this_property": ["Our DFT code, r²SCAN single point with electric field gradients (12 atoms, 500 k-points): 16 s on 16 vCPUs (AMD EPYC).", "Our DFT code, r²SCAN single point with electric field gradients (12 atoms, 250 k-points): 33 s on 4 vCPUs (AMD EPYC).", "Our DFT code, r²SCAN single point (12 atoms, 250 k-points): 40 s on 4 vCPUs (AMD EPYC).", "Together these used 9.1 vCPU-minutes."]}}